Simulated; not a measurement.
{"property": "migration barrier of a dopant or an impurity", "host": "Ag", "host_structure": "fcc", "guest": "Al", "defect": "Al on a site of Ag, paired with a vacancy of Ag", "definition": "The highest point of the lowest path that was found on which the guest can travel without end in at least one direction, counted from the defect's lowest form (a form is a relaxed local minimum). As for diffusion in equilibrium, the path needn't pass through that form, though a guest that starts there has to get out of it first. Only paths on which the vacancy stays within 4.2 Å of the guest's site count, so the path has any way that the vacancy needs round the guest as well as their exchange. It leaves out the energy to form the vacancy.", "method": "Plane-wave PAW DFT in our DFT code, on the host's r²SCAN lattice, with the supercell fixed and all atoms free. Forms were relaxed from many starts and joined by climbing-image elastic bands, in r²SCAN at 420 eV, in 108 sites with 2×2×2 k-points. In all it took 7 relaxations and 9 bands in r²SCAN. r²SCAN's barrier is from single points on the deciding structures, at 520 eV with 4×4×4 k-points. It has no spin polarisation. There is no zero-point, thermal, spin–orbit or added dispersion term.", "known_errors": "r²SCAN missed 10 measured activation energies of solutes in Cu and Al by 0.23 eV on average (at worst 0.56 too low). No other host was checked. The search can miss a lower form or path. A second one, with other random starts and twice the effort, moved 3 of 97 barriers by over 0.1 eV. VASP, on the same structures, came within 0.02 eV of 18 r²SCAN barriers of closed-shell defects in hosts with a gap, on average, and 0.11 at worst.", "migration_barrier_eV": {"r2SCAN": 0.51}, "r2SCAN_barrier_is_for_travel": "in all three dimensions", "highest_hop_in_which_the_guest_moves": {"top_over_the_lowest_form_eV": {"r2SCAN": 0.5}, "top_over_its_own_lower_end_in_r2SCAN_as_relaxed_eV": 0.49}, "diffusion_by_thermal_vacancies": {"about": "The activation energy is the formation energy, less the binding (positive if they attract), plus the migration barrier, all in r²SCAN.", "r2SCAN_vacancy_formation_eV": 0.86, "r2SCAN_binding_of_the_lowest_pair_eV": 0.07, "r2SCAN_activation_energy_eV": 1.31}, "directions": {"about": "These are r²SCAN's as relaxed, and those by extent count from form A. Directions and planes are in the conventional cell, and stand for their equivalents, which together may span more dimensions than one path does. All but the lowest had a lighter search, and so are upper bounds.", "r2SCAN_barriers_by_extent_of_travel_eV": {"in all three dimensions": 0.54}}, "path": {"about": "Structures and energies here are r²SCAN's as relaxed, before the final single points, and energies count from form A. A letter stands for all of a form's copies by symmetry, and a hop may be taken either way. Up to five of the lowest forms are listed, with those on the path. Other atoms than those named may lie well off their sites.", "forms": {"A": {"r2SCAN_energy_eV": 0.0, "is": "Al on a site of Ag, with a site of Ag empty 4.1 Å from its own. Nearest to the guest are 12 Ag at 2.85 to 2.88 Å."}, "B": {"r2SCAN_energy_eV": 0.04, "is": "Al on a site of Ag, with a site of Ag empty 2.9 Å from its own. Nearest to the guest are 11 Ag at 2.82 to 2.87 Å."}}, "hops": [{"hop": 1, "between": ["B", "B"], "largest_moves": "Al by 2.9 Å", "r2SCAN_energies_along_it_eV": [0.04, 0.15, 0.37, 0.54, 0.52, 0.37, 0.15, 0.04]}, {"hop": 2, "between": ["B", "B"], "largest_moves": "Ag by 2.7 Å", "r2SCAN_energies_along_it_eV": [0.04, 0.14, 0.34, 0.51, 0.49, 0.34, 0.14, 0.04], "is_the_highest": true}], "a_sequence_of_hops_that_repeats": [1, 2], "at_the_highest_saddle": "Nearest to the guest are 11 Ag at 2.58 to 3.02 Å.", "r2SCAN_top_of_the_lowest_path_found_that_passes_through_A_as_relaxed_eV": 0.65}, "r2SCAN_as_relaxed_by_sites_in_the_supercell_eV": {"108": 0.54}, "structures": {"about": "The cells are the host's r²SCAN ones. The atoms are those within 4.5 Å of the guest, in Å from it, as r²SCAN relaxed them. The saddle needn't lie beside the lowest form.", "space_group": "Fm-3m (225)", "conventional_cell_ang": [[4.104, 0.0, 0.0], [0.0, 4.104, 0.0], [0.0, 0.0, 4.104]], "supercell_ang": [[0.0, -12.311, 0.0], [-12.311, 0.0, 0.0], [0.0, 0.0, -12.311]], "lowest_form": ["Al 0.00 0.00 0.00", "Ag -2.03 0.00 2.01", "Ag -2.03 0.00 -2.01", "Ag -2.03 -2.01 0.00", "Ag -2.03 2.01 0.00", "Ag 0.01 2.03 -2.03", "Ag 0.01 2.03 2.03", "Ag 0.01 -2.03 -2.03", "Ag 0.01 -2.03 2.03", "Ag 2.05 0.00 -2.02", "Ag 2.05 -2.02 0.00", "Ag 2.05 0.00 2.02", "Ag 2.05 2.02 0.00", "Ag 0.02 4.12 0.00", "Ag 0.02 0.00 4.12", "Ag 0.02 0.00 -4.12", "Ag 0.02 -4.12 0.00", "Ag 4.15 0.00 0.00"], "highest_saddle": ["Al 0.00 0.00 0.00", "Ag -2.17 0.99 0.99", "Ag 1.85 -2.01 0.05", "Ag 1.85 0.05 -2.01", "Ag -0.21 -1.98 -1.98", "Ag 1.87 2.09 0.04", "Ag 1.87 0.04 2.09", "Ag -0.23 -1.92 2.07", "Ag -0.23 2.07 -1.92", "Ag -2.24 0.11 -1.88", "Ag -2.25 -1.88 0.11", "Ag -0.05 2.13 2.13", "Ag 3.91 0.04 0.04", "Ag -0.23 0.06 -4.04", "Ag -0.23 -4.04 0.06", "Ag -0.21 4.13 0.06", "Ag -0.21 0.06 4.13", "Ag -4.49 0.02 0.02"]}, "warnings_in_any_run_including_those_set_aside": {"cutoff_below_recommended": "The cutoff of 420 eV is below the recommended 500 eV."}, "run_times": ["a stretch of the search, which is many r²SCAN relaxations and elastic bands, in our DFT code (107 atoms): 4,138 s on 32 vCPUs (AMD EPYC).", "r²SCAN single point, at the higher cutoff and on the finer mesh, in our DFT code, 4 runs (107 atoms): 366 to 392 s each on 16 vCPUs (AMD EPYC).", "r²SCAN relaxation and single point of a cell without the pair, in our DFT code, 3 runs (107 to 108 atoms): 429 to 624 s each on 16 vCPUs (AMD EPYC)."]}